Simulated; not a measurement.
{"what": "Decomposition of Cu(P(CH3)3)(acac) in the gas", "formula": "CuPC8H16O2", "abbreviations": {"acac": "acetylacetonate, C5H7O2"}, "about": "The first step by which one uncharged molecule falls into two, in the gas, which competes with atomic layer deposition. Routes of several steps, chains of radicals, reactions between molecules and those on surfaces weren't searched, and any of them can be far faster. The molecule is a precursor, a co-reactant or a possible by-product of a cycle that deposits a conductor, and may never have been made. Formulas show which atoms are joined, and no multiple bonds.", "method": {"program": "The DFT code, in Gaussian basis sets, with all electrons and scalar relativity (X2C), but for the values that are marked as in plane waves.", "search": "The learned potential OrbMol-v2 searched each species' shapes, conformers and spins. It also ranked the breaking of every bond outside a ring, and the usual eliminations, in which an atom or group moves through a ring of up to six to another that then leaves. It sought the saddles of up to six with low products. DFT followed the loss of each ligand from a metal, and what the potential found likeliest of the rest. Retro-ene steps, those that break two bonds of a ring, and most within one alkyl group weren't searched.", "structures": "The lowest few forms of each low spin, and the saddles, were relaxed in PBE0-D3(BJ), which also gave the harmonic vibrations. That used x2c-TZVPPall on C and H, and the energies' basis on other atoms.", "energies": "Single points on those structures, each with a search for lower electronic states, in x2c-TZVPPall (quadruple zeta from K on) with added diffuse functions, and with no counterpoise correction. Open shells are unrestricted, and so is a singlet where that lowers it. Each species has the spin that is lowest in ωB97M-V, which is the main method, and a saddle has the molecule's. ωB97M(2) is a double hybrid, which can fail badly for a partly filled d shell.", "CCSD(T)": "On restricted Hartree–Fock orbitals, in x2c-TZVPPall, plus MP2's change on going to x2c-QZVPPall with added diffuse functions. Hf to Hg instead have cc-pwCVTZ-PP and cc-pwCVQZ-PP, with core potentials. The valence is correlated, with any shells just under it. It isn't extrapolated to a complete basis.", "plane_waves": "Four functionals that are used on metals' surfaces are shown for comparison, and enter no rate. They are PAW single points on the same structures and spins, with 10 Å or more between periodic images, and cutoffs centred on 510 or 570 eV. RPBE has no dispersion, and optB88-vdW is close kin to rev-vdW-DF2, so their agreement shows little.", "thermal_terms": "An ideal gas of rigid rotors with unscaled harmonic vibrations, in one conformer. The entropy of modes under about 100 cm⁻¹ is damped by Grimme's formula. All the methods share these terms, and the spin–orbit shift.", "charges_and_bond_orders": "Intrinsic charges come from the DFT code's own form of intrinsic atomic orbitals, and bond orders are Wiberg–Mayer indices in similar orbitals.", "rates": "A channel with a saddle has transition-state theory's rate, with no tunnelling. One without is a rough ceiling, as no path was calculated: the equilibrium constant, times the rate at which its products would rejoin at every collision of hard spheres 5 Å across. That ceiling and kT/h cap every channel. A barrier to rejoining, a change of spin or the need to line up can make the real rate lower by powers of ten. Each is then slowed to 100 Pa of N2 by Lindemann and Hinshelwood's formula, with strong collisions and harmonic states. They're forward rates alone, and an error of 10 kJ/mol changes one 8-fold at 300 °C. The shared entropies' error can be tenfold too, and isn't in the spread."}, "check_against_measurements": "On 25 measured binding enthalpies of neutral ligands (mostly CO on transition metals, and amines and ethers on group 13), ωB97M-V is off by a mean of 13 kJ/mol (12%), and misses the marks that were set beforehand. On 30 measured transition metals' bond enthalpies (nearly all to F, Cl or methyl, and none of them to Zr or Hf), ωB97M-V is off by a mean of 18 kJ/mol (4.8%), and passes the marks that were set beforehand. Those had too few cases like this molecule's fastest channel to check it. Against 5 measured rates of silanes' and aluminium alkyls' eliminations at high pressure, the rates were off by a mean factor of 18.1 in ωB97M-V, 19.8 in PBE0-D3(BJ) and 86.0 in r²SCAN-D4. As free-energy barriers, in ωB97M-V, 8 differences between them of over 0.2 eV (0.68 on average) were 29% off, and 100% had the right sign. So ωB97M-V missed our pass mark (tenfold, with differences under 50% off and 85% right in sign). No transition metal's rate was checked, nor the slowing at low pressure.", "searched": {"starts_of_the_molecule": 36, "channels_ranked_by_the_learned_potential": 9, "saddles_sought": 0, "saddles_that_it_found": 0}, "channels": [{"reaction": "Cu(P(CH3)3)(acac) → Cu(acac) + P(CH3)3", "how": "a ligand leaves the metal", "products_less_the_molecule": {"enthalpy_at_298_K_kJ_per_mol": {"ωB97M-V": 165.5, "PBE0-D3(BJ)": 177.7, "r²SCAN-D4": 200.1, "ωB97M(2)": 187.1, "CCSD(T)": 174.0}, "agreement": "They agree on its sign, and span 35 kJ/mol, or 21% of ωB97M-V's.", "the_same_in_plane_waves": {"rev-vdW-DF2": 175.6, "r²SCAN+rVV10": 201.5, "optB88-vdW": 176.6, "RPBE": 155.0}, "PBE0-D3(BJ)_entropy_at_298_K_and_1_bar_J_per_mol_K": 146}, "ceiling_on_the_forward_rate_at_300_°C": {"log10_per_s_in_100_Pa_of_N2": {"ωB97M-V": 2.6, "PBE0-D3(BJ)": 1.4, "r²SCAN-D4": -0.6, "ωB97M(2)": 0.6, "CCSD(T)": 1.8}, "in_ωB97M-V": {"at_high_pressure": {"log10_per_s": 2.6, "Arrhenius_energy_kJ_per_mol": 167, "log10_of_the_prefactor_per_s": 17.7}, "log10_of_the_share_of_10_Pa_of_this_reactant_that_this_step_alone_would_split_at_equilibrium": -1.6}}}, {"reaction": "Cu(P(CH3)3)(acac) → Cu(P(CH3)3) + acac", "how": "a ligand leaves the metal", "products_less_the_molecule": {"enthalpy_at_298_K_kJ_per_mol": {"ωB97M-V": 421.3, "PBE0-D3(BJ)": 409.3, "r²SCAN-D4": 426.3, "ωB97M(2)": 438.3, "CCSD(T)": 440.8}, "agreement": "They agree on its sign, and span 31 kJ/mol, or 7% of ωB97M-V's.", "the_same_in_plane_waves": {"rev-vdW-DF2": 408.0, "r²SCAN+rVV10": 427.4, "optB88-vdW": 406.1, "RPBE": 358.6}, "PBE0-D3(BJ)_entropy_at_298_K_and_1_bar_J_per_mol_K": 193}, "ceiling_on_the_forward_rate_at_300_°C": {"log10_per_s_in_100_Pa_of_N2": {"ωB97M-V": -18.5, "PBE0-D3(BJ)": -17.4, "r²SCAN-D4": -18.9, "ωB97M(2)": -20.0, "CCSD(T)": -20.2}, "in_ωB97M-V": {"at_high_pressure": {"log10_per_s": -18.5, "Arrhenius_energy_kJ_per_mol": 421, "log10_of_the_prefactor_per_s": 19.9}, "log10_of_the_share_of_10_Pa_of_this_reactant_that_this_step_alone_would_split_at_equilibrium": -12.1}}}], "these_channels_together": {"conditions": "10 Pa of the vapour in 100 Pa of N2. In ωB97M-V at 300 °C the fastest is Cu(P(CH3)3)(acac) → Cu(acac) + P(CH3)3, which has only a ceiling. It's for single molecules, with no oligomer counted.", "fastest_of_them_at_300_°C": "the same in every method", "log10_of_the_ceiling_on_the_forward_rate_per_s": {"100 °C": {"ωB97M-V": -5.6, "PBE0-D3(BJ)": -7.3, "r²SCAN-D4": -10.5, "ωB97M(2)": -8.6, "CCSD(T)": -6.8}, "200 °C": {"ωB97M-V": -0.7, "PBE0-D3(BJ)": -2.0, "r²SCAN-D4": -4.5, "ωB97M(2)": -3.1, "CCSD(T)": -1.6}, "300 °C": {"ωB97M-V": 2.6, "PBE0-D3(BJ)": 1.4, "r²SCAN-D4": -0.6, "ωB97M(2)": 0.6, "CCSD(T)": 1.8}, "400 °C": {"ωB97M-V": 4.8, "PBE0-D3(BJ)": 3.9, "r²SCAN-D4": 2.1, "ωB97M(2)": 3.1, "CCSD(T)": 4.1}}, "spread_across_methods_in_powers_of_ten": {"100 °C": 4.8, "200 °C": 3.8, "300 °C": 3.2, "400 °C": 2.7}, "°C_at_which_the_ceiling_on_the_forward_rate_reaches_0.01_per_s": {"ωB97M-V": 170, "PBE0-D3(BJ)": 200, "r²SCAN-D4": 260, "ωB97M(2)": 225, "CCSD(T)": 190}, "°C_at_which_Cu(P(CH3)3)(acac) → Cu(acac) + P(CH3)3_alone_would_split_1%_of_10_Pa_of_its_reactant_at_equilibrium": {"ωB97M-V": 270, "PBE0-D3(BJ)": 310, "r²SCAN-D4": 380, "ωB97M(2)": 340, "CCSD(T)": 295}}, "species": [{"species": "Cu(P(CH3)3)(acac)", "spin_in_ωB97M-V": "singlet", "in_PBE0-D3(BJ)": {"ligands": [{"ligand": "acac", "count": 1, "distances_Å": {"Cu–O": [1.961, 1.961]}, "summed_bond_order": 0.4, "intrinsic_charge_e": -0.79}, {"ligand": "P(CH3)3", "count": 1, "distances_Å": {"Cu–P": [2.122]}, "summed_bond_order": 0.55, "intrinsic_charge_e": 0.16}], "centre's_charge_e": {"intrinsic": 0.63, "Bader": 0.54}, "dipole_moment_D": 3.5, "highest_filled_level_eV": -5.52, "orbital_gap_eV": 5.09, "zero_point_energy_kJ_per_mol": 595.5, "entropy_at_298_K_J_per_mol_K": 558, "atoms_Å": "Cu 0.000 0.000 0.000; C 4.209 -0.417 0.178; H 4.470 0.643 0.186; H 4.864 -0.955 0.861; H 4.371 -0.780 -0.839; C 2.752 -0.567 0.527; O 1.947 0.034 -0.235; C 2.410 -1.343 1.643; H 3.221 -1.795 2.195; C 1.109 -1.584 2.105; C 0.932 -2.446 3.326; H 0.302 -3.300 3.071; H 0.403 -1.875 4.092; H 1.877 -2.803 3.732; O 0.044 -1.143 1.593; C -2.016 2.590 -0.567; H -1.142 3.233 -0.680; H -2.838 2.991 -1.163; H -2.302 2.588 0.485; P -1.591 0.893 -1.084; C -1.350 1.093 -2.882; H -0.455 1.690 -3.059; H -1.196 0.114 -3.337; H -2.210 1.576 -3.350; C -3.212 0.057 -1.014; H -3.968 0.600 -1.586; H -3.529 -0.021 0.026; H -3.115 -0.953 -1.412"}}, {"species": "Cu(acac)", "spin_in_ωB97M-V": "singlet", "spins_relaxed_in_DFT": ["singlet"], "in_PBE0-D3(BJ)": {"ligands": [{"ligand": "acac", "count": 1, "distances_Å": {"Cu–O": [1.877, 1.878]}, "summed_bond_order": 0.6, "intrinsic_charge_e": -0.72}], "centre's_charge_e": {"intrinsic": 0.71, "Bader": 0.69}, "atoms_Å": "Cu 0.000 0.000 0.000; C 4.012 -0.219 0.083; H 4.277 0.840 0.098; H 4.625 -0.756 0.802; H 4.225 -0.587 -0.922; C 2.540 -0.357 0.350; O 1.797 0.282 -0.464; C 2.141 -1.157 1.440; H 2.959 -1.600 1.990; C 0.863 -1.484 1.938; C 0.787 -2.383 3.139; H 0.200 -3.267 2.884; H 0.251 -1.864 3.936; H 1.765 -2.690 3.501; O -0.269 -1.108 1.491"}}, {"species": "P(CH3)3", "spin_in_ωB97M-V": "singlet", "in_PBE0-D3(BJ)": {"bond_lengths_Å": {"C–H": [1.09], "P–C": [1.84]}, "atoms_Å": "C 0.000 0.000 0.000; H 0.182 -0.137 1.067; H 0.184 1.046 -0.260; H 0.708 -0.629 -0.542; P -1.718 -0.521 -0.402; C -2.640 0.845 0.414; H -2.261 1.829 0.124; H -3.697 0.780 0.149; H -2.562 0.741 1.498; C -1.805 0.061 -2.144; H -1.487 1.103 -2.246; H -1.168 -0.566 -2.770; H -2.829 -0.035 -2.509"}}, {"species": "Cu(P(CH3)3)", "spin_in_ωB97M-V": "doublet", "spins_relaxed_in_DFT": ["doublet"], "in_PBE0-D3(BJ)": {"ligands": [{"ligand": "P(CH3)3", "count": 1, "distances_Å": {"Cu–P": [2.238]}, "summed_bond_order": 0.44, "intrinsic_charge_e": 0.12}], "centre's_charge_e": {"intrinsic": -0.12, "Bader": -0.22}, "atoms_Å": "Cu 0.000 0.000 0.000; C 1.780 2.956 -0.124; H 1.941 2.888 0.953; H 1.795 4.006 -0.425; H 2.594 2.427 -0.620; P 0.195 2.161 -0.549; C -1.028 3.279 0.212; H -2.032 2.958 -0.066; H -0.878 4.313 -0.105; H -0.944 3.219 1.298; C 0.026 2.535 -2.325; H 0.125 3.605 -2.521; H -0.949 2.194 -2.674; H 0.791 1.994 -2.882"}}, {"species": "acac", "spin_in_ωB97M-V": "doublet", "in_PBE0-D3(BJ)": {"bond_lengths_Å": {"C–H": [1.08, 1.09], "C–C": [1.46, 1.5], "C–O": [1.22]}, "atoms_Å": "C 0.000 0.000 0.000; H -0.935 0.480 0.280; H 0.037 -1.022 0.381; H 0.848 0.515 0.453; C 0.118 0.008 -1.492; O -0.749 0.499 -2.202; C 1.276 -0.571 -2.166; H 1.235 -0.497 -3.248; C 2.431 -1.211 -1.556; C 3.485 -1.723 -2.500; H 3.055 -2.457 -3.186; H 4.295 -2.178 -1.937; H 3.875 -0.906 -3.112; O 2.542 -1.328 -0.346"}}], "relaxed_again_in_plane_waves": {"method": "From the same search, relaxed in rev-vdW-DF2 with the spin held, and with vibrations by finite differences. Its entropy is harmonic, at 1 bar, with softer modes raised to 50 cm⁻¹.", "species": [{"species": "Cu(P(CH3)3)(acac)", "in_rev-vdW-DF2": {"spin": "singlet", "entropy_at_298_K_J_per_mol_K": 570, "wavenumbers_cm⁻¹_(imaginary_as_negative)": "-6 20 36 74 82 114 119 154 156 160 182 193 208 212 231 234 247 250 257 372 402 441 542 549 647 650 656 701 705 766 766 826 829 919 919 929 931 945 1001 1002 1003 1016 1183 1244 1268 1268 1289 1340 1342 1399 1400 1410 1411 1416 1416 1421 1422 1427 1430 1450 1510 1555 2939 2939 2941 2949 2950 3007 3008 3023 3024 3025 3040 3040 3040 3041 3042 3098"}}]}, "run_times": ["search over shapes, conformers and spins, with the learned potential OrbMol-v2 (28 atoms): 124 s on 16 vCPUs (AMD EPYC).", "rev-vdW-DF2 relaxations and vibrations in plane waves, in the DFT code (28 atoms): 1,909 s on 16 vCPUs (AMD EPYC).", "single points in four functionals in plane waves, in the DFT code, 2 runs (28 atoms): 127 to 151 s each on 16 vCPUs (AMD EPYC).", "PBE0-D3(BJ) relaxations and vibrations, in the DFT code (28 atoms): 243 s on 16 vCPUs (AMD EPYC).", "single points in four functionals, with PBE0's charges and bond orders, in the DFT code (28 atoms): 135 s on 16 vCPUs (AMD EPYC).", "survey of the ways to fall apart, with the learned potential OrbMol-v2 (28 atoms): 52 s on 16 vCPUs (AMD EPYC).", "CCSD(T) in a triple-zeta basis, and MP2 in a quadruple-zeta one, in the DFT code (28 atoms): 43 s on one H200.", "search over shapes, conformers and spins, with the learned potential OrbMol-v2, 4 runs (13 to 15 atoms): 15 to 86 s each on 4 vCPUs (AMD EPYC, Intel Xeon).", "PBE0-D3(BJ) relaxations and vibrations, in the DFT code (15 atoms): 187 s on 8 vCPUs (AMD EPYC).", "single points in four functionals, with PBE0's charges and bond orders, in the DFT code (15 atoms): 258 s on 8 vCPUs (AMD EPYC).", "CCSD(T) in a triple-zeta basis, and MP2 in a quadruple-zeta one, in the DFT code, 4 runs (13 to 15 atoms): 14 to 765 s each on 16 vCPUs (AMD EPYC).", "single points in four functionals in plane waves, in the DFT code, 4 runs (13 to 15 atoms): 64 to 271 s each on 8 vCPUs (AMD EPYC).", "PBE0-D3(BJ) relaxations and vibrations, in the DFT code, 3 runs (13 to 14 atoms): 40 to 205 s each on 4 vCPUs (AMD EPYC).", "single points in four functionals, with PBE0's charges and bond orders, in the DFT code, 3 runs (13 to 14 atoms): 49 to 268 s each on 4 vCPUs (AMD EPYC)."]}